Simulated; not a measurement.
{"material": "amorphous Si₀.₆Nb₀.₄O₂.₂ on GaN", "family": "amorphous insulators on GaN and silicon carbide", "design": {"channel": "GaN", "host": "Si", "guest": "Nb", "share": 0.4, "nitrogen": 0}, "what": "one cell of amorphous Si₀.₆Nb₀.₄O₂.₂", "formula": "Nb14O77Si21", "method": "Quenched from the melt with the learned potential PET-MAD, which also gave the vibrations, and relaxed with its cell in r²SCAN (our DFT code). The gap with vibrations is from one snapshot, so its difference from the gap at rest is noisy. A gap is at Γ. It passes over one filled level for every 20 anions, and up to as many empty ones that are spread over fewer than ten atoms. The optical permittivity is from r²SCAN in VASP.", "check_against_measurements": {"summary": "Barriers for holes were compared with 18 photoemission values from three groups, mostly of simple oxides on GaN. A change of insulator within one group's values was 0.63 eV off, against 1.03 eV for predicting no change, but among the metal oxides alone it was hardly better than predicting no change. Barriers for electrons failed the same check (1.6 eV off, no better than no change), and oxynitrides, the interface's own dipole and the other properties are unchecked.", "properties": {"barrier for holes": {"bar": "missed, with an error in a change of 0.63 eV, where 0.5 was allowed and predicting no change gives 1.03", "least_change_taken_as_resolved": "0.65 eV"}}, "failed": {"barrier for electrons": "an error in a change of 1.63 eV, against a bar of 0.50 and 1.60 for predicting no change"}}, "known_limit": "Against 12 measured cases on GaN and SiC, ten of this method's conduction edges were within about 0.8 eV, as often high as low. MgO's was about 3 eV too low, and that of an oxide of Al and Ti 1.5 eV too high. So a change in the barrier for electrons between insulators was no better than predicting none.", "caveats": ["By our own rule, a cell is partly crystallised if its cations' strongest Bragg peak is over half a perfect crystal's. Glassy ones have 0.15 to 0.4 of it, and some lie between.", "The hybrid's gaps of these glasses can miss those of real films by about 2 eV either way. Silica's is 9.9 eV against a measured 8.9 (Afanas'ev and Stesmans, 2000), and MgO's barriers on GaN are 2.3 eV for holes and 0.1 for electrons, against a measured 1.2 and 2.8 (Supardan and colleagues, 2019)."], "quench_ps": 13.8, "partly_crystallised": false, "density_g_cm3": 2.737, "optical_permittivity_zz": 2.646, "gap_ev": {"r2scan": 4.099, "hse06": 5.238, "dielectric_dependent_pbe0": 7.249, "dielectric_dependent_pbe0_with_vibrations": 6.786}, "cations": {"Nb": {"anions_around": 5.0, "median_bond_angstrom": 1.929}, "Si": {"anions_around": 4.0, "median_bond_angstrom": 1.621}}, "largest_force_left_ev_angstrom": 0.032, "structure_from_learned_potential": {"lattice_angstrom": [[12.385, 0.0, 0.0], [0.0, 12.385, 0.0], [0.0, 0.0, 12.385]], "sites_fractional": [["O", 0.6979, 0.317, 0.9802], ["O", 0.7289, 0.0551, 0.3697], ["O", 0.2048, 0.0158, 0.5895], ["Si", 0.3472, 0.4022, 0.3018], ["Nb", 0.1311, 0.7118, 0.7221], ["O", 0.2988, 0.6863, 0.141], ["O", 0.8628, 0.3287, 0.3611], ["Si", 0.7216, 0.4137, 0.0619], ["Si", 0.7969, 0.4068, 0.2807], ["O", 0.1709, 0.0945, 0.7906], ["Nb", 0.8839, 0.31, 0.6965], ["O", 0.9095, 0.6622, 0.0536], ["O", 0.9077, 0.4246, 0.7682], ["Nb", 0.5708, 0.0594, 0.3539], ["Si", 0.663, 0.0281, 0.1148], ["Nb", 0.3606, 0.2496, 0.5299], ["O", 0.0149, 0.5419, 0.4175], ["O", 0.3874, 0.7574, 0.3478], ["Si", 0.8163, 0.6318, 0.9703], ["O", 0.5536, 0.9391, 0.6849], ["O", 0.9629, 0.9688, 0.5081], ["O", 0.5766, 0.5281, 0.6976], ["Si", 0.5693, 0.4498, 0.2425], ["Si", 0.2224, 0.0364, 0.4621], ["O", 0.7692, 0.8519, 0.5851], ["O", 0.8334, 0.865, 0.3509], ["O", 0.0086, 0.2194, 0.71], ["Nb", 0.601, 0.3737, 0.6795], ["O", 0.8561, 0.5243, 0.2832], ["O", 0.4074, 0.0288, 0.8287], ["O", 0.7727, 0.5132, 0.9951], ["O", 0.3143, 0.8794, 0.7201], ["O", 0.8073, 0.212, 0.8042], ["O", 0.173, 0.866, 0.9674], ["O", 0.5446, 0.873, 0.8813], ["Si", 0.9882, 0.0703, 0.4248], ["Si", 0.0223, 0.6985, 0.1108], ["O", 0.1132, 0.0693, 0.3996], ["O", 0.0221, 0.1719, 0.9159], ["O", 0.9285, 0.048, 0.3108], ["O", 0.7376, 0.3347, 0.6304], ["Nb", 0.9558, 0.5525, 0.5591], ["O", 0.0157, 0.6587, 0.2356], ["O", 0.5907, 0.2941, 0.8032], ["O", 0.6557, 0.7256, 0.7488], ["O", 0.4631, 0.373, 0.2452], ["O", 0.509, 0.7166, 0.1329], ["Si", 0.0433, 0.1264, 0.7943], ["O", 0.2434, 0.3437, 0.2465], ["O", 0.7203, 0.7278, 0.959], ["O", 0.5937, 0.0968, 0.2045], ["O", 0.6062, 0.9242, 0.4536], ["O", 0.2582, 0.9192, 0.4125], ["O", 0.0887, 0.024, 0.0847], ["O", 0.1996, 0.6831, 0.8429], ["Nb", 0.6881, 0.1943, 0.8897], ["Nb", 0.6133, 0.8543, 0.5763], ["O", 0.3047, 0.1336, 0.44], ["Nb", 0.8852, 0.8417, 0.4917], ["O", 0.2557, 0.2931, 0.6086], ["O", 0.4444, 0.7039, 0.6965], ["Si", 0.3562, 0.7855, 0.6416], ["O", 0.5943, 0.7023, 0.5581], ["O", 0.5874, 0.928, 0.0823], ["O", 0.7037, 0.1036, 0.0158], ["O", 0.6122, 0.0769, 0.8266], ["O", 0.0756, 0.3114, 0.3794], ["O", 0.8469, 0.6499, 0.8406], ["O", 0.1229, 0.6604, 0.0388], ["O", 0.0278, 0.8288, 0.1249], ["Si", 0.114, 0.3411, 0.2565], ["Si", 0.7561, 0.7478, 0.8309], ["Si", 0.9618, 0.3028, 0.4415], ["Si", 0.9446, 0.9032, 0.8153], ["O", 0.6712, 0.4102, 0.3167], ["O", 0.3285, 0.5314, 0.2868], ["Nb", 0.4907, 0.8209, 0.0216], ["Si", 0.379, 0.8729, 0.4072], ["O", 0.9688, 0.9091, 0.9423], ["Nb", 0.2596, 0.7407, 0.0021], ["O", 0.244, 0.7206, 0.6154], ["Nb", 0.4108, 0.655, 0.2404], ["O", 0.9654, 0.0225, 0.7672], ["O", 0.3597, 0.8715, 0.0572], ["O", 0.8022, 0.368, 0.1554], ["Nb", 0.2953, 0.0385, 0.7185], ["O", 0.3549, 0.3637, 0.4245], ["O", 0.3855, 0.1223, 0.6398], ["Si", 0.9858, 0.5456, 0.2895], ["O", 0.7723, 0.9807, 0.1743], ["O", 0.6117, 0.4542, 0.1186], ["O", 0.9519, 0.379, 0.5516], ["O", 0.056, 0.4548, 0.2282], ["O", 0.4973, 0.3219, 0.5942], ["O", 0.4486, 0.9618, 0.3437], ["O", 0.0676, 0.2552, 0.17], ["Si", 0.0667, 0.9087, 0.0299], ["O", 0.4164, 0.8409, 0.5345], ["O", 0.5348, 0.5691, 0.2811], ["O", 0.3927, 0.7098, 0.9415], ["Si", 0.5661, 0.6555, 0.679], ["Si", 0.8131, 0.9884, 0.2969], ["Nb", 0.1061, 0.1709, 0.0464], ["O", 0.9641, 0.7222, 0.5207], ["O", 0.5258, 0.1678, 0.43], ["O", 0.9467, 0.1796, 0.4836], ["O", 0.0511, 0.5922, 0.6784], ["O", 0.2372, 0.1963, 0.0149], ["O", 0.8193, 0.5678, 0.5729], ["O", 0.8199, 0.8593, 0.8014], ["O", 0.0275, 0.8224, 0.7492], ["Si", 0.5264, 0.9797, 0.8105]]}, "structure_after_r2scan": {"lattice_angstrom": [[12.131, 0.013, 0.195], [0.013, 12.442, 0.145], [0.195, 0.145, 12.557]], "sites_fractional": [["O", 0.6928, 0.3181, 0.986], ["O", 0.7412, 0.0515, 0.3628], ["O", 0.2078, 0.0188, 0.5936], ["Si", 0.3437, 0.4029, 0.2957], ["Nb", 0.126, 0.7173, 0.7244], ["O", 0.2917, 0.7018, 0.1503], ["O", 0.8531, 0.311, 0.3489], ["Si", 0.7241, 0.4169, 0.0585], ["Si", 0.7949, 0.402, 0.2766], ["O", 0.167, 0.0951, 0.7909], ["Nb", 0.8826, 0.3105, 0.6826], ["O", 0.9023, 0.6596, 0.0633], ["O", 0.919, 0.4393, 0.7207], ["Nb", 0.5806, 0.0587, 0.3542], ["Si", 0.6722, 0.0257, 0.1151], ["Nb", 0.359, 0.2509, 0.5265], ["O", 0.0178, 0.535, 0.4243], ["O", 0.3878, 0.7547, 0.3566], ["Si", 0.8175, 0.6335, 0.9731], ["O", 0.5637, 0.944, 0.6873], ["O", 0.9716, 0.9564, 0.5011], ["O", 0.5746, 0.527, 0.7025], ["Si", 0.5674, 0.4551, 0.2368], ["Si", 0.2289, 0.0363, 0.4672], ["O", 0.7749, 0.8456, 0.5875], ["O", 0.8394, 0.8577, 0.349], ["O", 0.006, 0.2193, 0.704], ["Nb", 0.592, 0.3735, 0.6846], ["O", 0.8558, 0.5156, 0.2944], ["O", 0.4108, 0.0307, 0.826], ["O", 0.7805, 0.5101, 0.9837], ["O", 0.3191, 0.8843, 0.7215], ["O", 0.808, 0.2297, 0.8069], ["O", 0.1705, 0.875, 0.9801], ["O", 0.5515, 0.8758, 0.8826], ["Si", 0.9936, 0.06, 0.4195], ["Si", 0.0144, 0.6987, 0.1195], ["O", 0.1224, 0.0731, 0.4023], ["O", 0.0186, 0.1859, 0.9111], ["O", 0.9443, 0.0363, 0.3041], ["O", 0.7298, 0.331, 0.6315], ["Nb", 0.9566, 0.5405, 0.5681], ["O", 0.0101, 0.6576, 0.2431], ["O", 0.5839, 0.2954, 0.8097], ["O", 0.6575, 0.7189, 0.7556], ["O", 0.4605, 0.378, 0.2335], ["O", 0.5061, 0.718, 0.1369], ["Si", 0.0385, 0.1313, 0.7953], ["O", 0.2436, 0.34, 0.2416], ["O", 0.7136, 0.7232, 0.9628], ["O", 0.6009, 0.0928, 0.2043], ["O", 0.6157, 0.9273, 0.4582], ["O", 0.2624, 0.9177, 0.4226], ["O", 0.0584, 0.0277, 0.0791], ["O", 0.1917, 0.6965, 0.8466], ["Nb", 0.6874, 0.1989, 0.894], ["Nb", 0.6165, 0.8552, 0.5793], ["O", 0.3174, 0.1298, 0.4415], ["Nb", 0.8904, 0.831, 0.4885], ["O", 0.2416, 0.2868, 0.5956], ["O", 0.4459, 0.7072, 0.7031], ["Si", 0.3584, 0.7888, 0.6466], ["O", 0.6015, 0.7023, 0.5649], ["O", 0.5963, 0.9268, 0.0817], ["O", 0.7123, 0.1038, 0.0154], ["O", 0.6197, 0.0797, 0.8296], ["O", 0.0689, 0.2992, 0.3679], ["O", 0.8555, 0.6617, 0.8474], ["O", 0.1195, 0.6647, 0.0464], ["O", 0.0139, 0.8287, 0.1297], ["Si", 0.1114, 0.3392, 0.249], ["Si", 0.753, 0.7503, 0.8366], ["Si", 0.9513, 0.2872, 0.4293], ["Si", 0.9375, 0.9059, 0.817], ["O", 0.6654, 0.4072, 0.3096], ["O", 0.3198, 0.5316, 0.2825], ["Nb", 0.4962, 0.8235, 0.0241], ["Si", 0.385, 0.87, 0.4129], ["O", 0.9614, 0.8975, 0.942], ["Nb", 0.2566, 0.7478, 0.009], ["O", 0.245, 0.7275, 0.6192], ["Nb", 0.4044, 0.6589, 0.2445], ["O", 0.956, 0.0296, 0.7788], ["O", 0.3645, 0.8793, 0.055], ["O", 0.8062, 0.3746, 0.1506], ["Nb", 0.2971, 0.0419, 0.7195], ["O", 0.3555, 0.3625, 0.4167], ["O", 0.388, 0.1285, 0.6404], ["Si", 0.987, 0.5425, 0.2997], ["O", 0.7833, 0.9765, 0.1716], ["O", 0.6159, 0.4681, 0.1154], ["O", 0.9395, 0.3632, 0.5348], ["O", 0.0586, 0.4573, 0.2311], ["O", 0.486, 0.3283, 0.6012], ["O", 0.4586, 0.957, 0.3475], ["O", 0.0644, 0.2627, 0.1587], ["Si", 0.0525, 0.9087, 0.0328], ["O", 0.4252, 0.8408, 0.5384], ["O", 0.53, 0.5701, 0.2812], ["O", 0.3926, 0.7124, 0.95], ["Si", 0.5687, 0.6549, 0.6843], ["Si", 0.8248, 0.9799, 0.292], ["Nb", 0.0971, 0.1711, 0.0417], ["O", 0.9692, 0.7134, 0.5211], ["O", 0.5383, 0.1686, 0.4275], ["O", 0.9381, 0.1646, 0.4749], ["O", 0.0543, 0.5968, 0.6788], ["O", 0.2344, 0.1781, 0.0122], ["O", 0.8189, 0.5667, 0.5691], ["O", 0.8094, 0.8656, 0.8058], ["O", 0.0206, 0.8309, 0.7446], ["Si", 0.5334, 0.9827, 0.8108]]}, "run_times": ["r²SCAN and HSE06 on the channel's crystal in our DFT code (4 atoms): 11 s on 16 vCPUs (Intel Xeon).", "melt, quench and vibrations of the glass with PET-MAD, 6 runs (112 atoms): 2,250 to 2,415 s each on 4 vCPUs (AMD EPYC).", "r²SCAN relaxation of the glass in our DFT code, 6 runs (112 atoms): 151 to 645 s each on 16 vCPUs (AMD EPYC, Intel Xeon).", "levels of the glass in our DFT code, once with HSE06 and twice with dielectric-dependent PBE0, 6 runs (112 atoms): 336 to 1,456 s each on 16 vCPUs (AMD EPYC, Intel Xeon).", "melt and quench of the insulator on the channel with PET-MAD, 10 runs (289 atoms): 721 to 1,954 s each on 16 vCPUs (AMD EPYC, Intel Xeon).", "r²SCAN relaxation of the stack in our DFT code, 10 runs (379 atoms): 291 to 763 s each on 16 vCPUs (AMD EPYC, Intel Xeon)."]}